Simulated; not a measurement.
{"formula": "NdGaO3", "space_group": "Pnma", "property": "the optical frequencies, with the atoms that move in each", "method": {"name": "lattice dynamics at Γ, starting from the crystal as relaxed in rev-vdW-DF2", "program": "VASP 6.6.1", "run_in": "rev-vdW-DF2", "as_run": ["VASP calculated the vibrations at Γ from displacements in rev-vdW-DF2, for the relaxed crystal."], "in_general": "The harmonic frequencies at the zone centre of the primitive cell are calculated in the ground state's own method and magnetic order, for a metal or an insulator. They leave out the longitudinal shift, anharmonicity and the rest of the zone, so they can't show that a crystal is stable. Against 15 or more crystals' measurements, r²SCAN's and HSE06's highest frequency was typically 2 or 3% off, more if soft. Our DFT code gives the force constants, or VASP the forces on displaced atoms, from which our own scripts take them. The scripts impose the crystal's symmetry and the acoustic sum rule, and find the modes.", "caveats": ["Our PAW files hold the 4f electrons of Nd in the core, as those of a trivalent ion, so its 4f moments and levels are left out unless a method treats that shell by name."]}, "notes": ["VASP calculated the vibrations at Γ from displacements in rev-vdW-DF2, for the relaxed crystal."], "structure": {"cell": {"a": 5.571, "b": 7.755, "c": 5.444}, "sites": [["Nd", "4c", 0.0502, 0.25, 0.4877], ["Ga", "4a", 0, 0, 0], ["O", "4c", 0.4796, 0.25, 0.5848], ["O", "8d", 0.2078, 0.5453, 0.7083]], "relaxed_in": "rev-vdW-DF2", "starting_structure": "a measured one from the Crystallography Open Database"}, "values": {"lowest_optical_vibration_at_Γ_in_cm⁻¹": 93, "highest_vibration_at_Γ_without_the_longitudinal_shift_in_cm⁻¹": 655}, "notes_on_the_results": {"notes": ["Optical vibrations at Γ in cm⁻¹, each with the element that has the largest share of its kinetic energy: 93 (86% Nd), 100 (93% Nd), 110 (97% Nd), 114 (75% Nd), 116 (75% Nd), 144 (98% Nd), 147 (91% Nd), 157 (99% Nd), 157 (83% Ga), 161 (75% Ga), 165 (92% Nd), 173 (42% Ga), 176 (39% Ga), 178 (51% Ga), 184 (95% Ga), 213 (99% O), 232 (68% Ga), 233 (87% O), 243 (69% Ga), 245 (100% O), 251 (62% O), 256 (56% Ga), 268 (58% O), 276 (62% O), 279 (77% Ga), 283 (56% Ga), 284 (70% Ga), 289 (100% O), 298 (70% Ga), 313 (68% O), 319 (98% O), 337 (80% O), 340 (96% O), 341 (86% O), 347 (97% O), 355 (90% O), 355 (98% O), 373 (87% O), 377 (100% O), 378 (99% O), 382 (100% O), 419 (90% O), 443 (99% O), 449 (100% O), 454 (97% O), 459 (100% O), 505 (100% O), 513 (89% O), 521 (96% O), 522 (97% O), 537 (96% O), 544 (97% O), 553 (97% O), 568 (98% O), 596 (97% O), 631 (100% O), 655 (100% O). In a polar crystal these are the transverse frequencies.", "Each element's frequency in cm⁻¹, if one of its atoms moved in every primitive cell, all in step, with the other atoms held, as a root mean square over sites and directions: Nd 151, Ga 244 and O 416. The root mean square of all the frequencies at Γ, with the three acoustic ones as zero, is 347 cm⁻¹."]}, "run_times": {"this_calculation": ["VASP, rev-vdW-DF2 forces in one displaced cell for Γ phonons, 17 runs (20 atoms, 36 k-points): 97 s to 3.0 min each on 16 vCPUs, summing to 39 min."]}}